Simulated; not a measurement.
{"formula": "La2YCuTe5", "space_group": "Cmc2_1", "property": "refractive index and optical absorption", "method": {"name": "r²SCAN+rVV10 by independent particles, moved to HSE06's gap, without excitons, local fields, phonons or spin–orbit coupling", "program": "dft", "known_error": "In our tests on 54 crystals with direct gaps over 1.2 eV, it missed the refractive index measured below the gap by 3% on average, while Abbe numbers were about a quarter too high, and absorption near the edge was often only half the measured."}, "notes": ["The onsets share the error of HSE06's gap. In our tests on 80 compounds of Cu or Ag, HSE06 missed the measured gap by 0.35 eV on average, and was usually too narrow.", "The remaining notes are on the crystal's structure and ground state.", "r²SCAN+rVV10 puts Cu's and Ag's filled d levels too high, so such a compound's gap is typically 0.6 to 1.1 eV too narrow, and can close."], "caution": "Some of these results are doubtful; see the notes after them.", "structure": {"cell": {"a": 4.364, "b": 19.032, "c": 13.041}, "sites": [["La", "4a", 0, 0.1103, 0], ["La", "4a", 0, 0.1226, 0.3766], ["Y", "4a", 0, 0.1909, 0.6762], ["Cu", "4a", 0, 0.4302, 0.2337], ["Te", "4a", 0, 0.0402, 0.6321], ["Te", "4a", 0, 0.289, 0.015], ["Te", "4a", 0, 0.3107, 0.3398], ["Te", "4a", 0, 0.3543, 0.6855], ["Te", "4a", 0, 0.4999, 0.4051]], "relaxed_in": "r²SCAN+rVV10", "starting_structure": "a calculated one from the Alexandria database"}, "values": {"refractive_index_at_long_wavelengths": 3.36, "electronic_permittivity": 11.3, "refractive_index_at_589_nm": 3.73, "refractive_index_at_589_nm_by_polarisation": {"along a": 3.56, "along b": 3.9, "along c": 3.71}, "birefringence_at_long_wavelengths": 0.031, "birefringence_at_589_nm": 0.344, "abbe_number": null, "onset_of_direct_absorption_at_1_per_μm_eV": 1.01, "onset_above_band_gap_eV": 0.32, "onset_of_direct_absorption_at_10_per_μm_eV": 1.28, "direct_absorption_at_589_nm_per_μm": 7.5, "efficiency_of_an_ideal_solar_cell_0.5_μm_thick_by_direct_absorption_percent": 18.3}, "ground_state": {"method": "r²SCAN+rVV10", "program": "dft", "energy_above_hull_meV_per_atom": 11, "magnetic_order": "none"}, "notes_on_the_results": {"notes": ["Every transition is moved up by 0.36 eV, which makes the least direct gap 0.69 eV, as in HSE06. That is also its band gap.", "The transition across r²SCAN+rVV10's least direct gap, at Γ, is forbidden or nearly so: its Kane energy 2|p|²/m is under 0.01 eV. The first transition at that point whose mean Kane energy is 1 eV or more lies 2.02 eV higher.", "Direct absorption that is under 1 per μm, but can still matter in a thick piece, begins at the least direct gap of 0.69 eV.", "Some polarisation reaches 1 per μm at 0.98 eV, and at 1.09 eV all of them do, a spread of 0.11 eV. By axis, it is first reached at 1.08 eV along a, 0.98 eV along b and 1.09 eV along c.", "Up to 8 eV, the mean ε₂, smoothed by 0.1 eV, has peaks of 4.8 at 1.4 eV and 11 at 4.8 eV.", "Light of 589 nm lies above the direct gap, so the index there is the real part of a complex one, which we haven't tested and which can change fast with the wavelength. The mean index rises by 0.4753 from 656 to 486 nm, for an Abbe number of 5.8, which doesn't count, since the crystal absorbs at or near those wavelengths.", "Sunlight (AM1.5G) offers 60.9 mA/cm² above the band gap of 0.69 eV, of which a film 500 nm thick on a mirror, with no reflection at its front, absorbs 48.3. With only the radiative loss of a perfect absorber with that gap, a film's efficiency would be 18.3%. That is as uncertain as the absorption near the edge.", "The shift exceeds the gap that it corrects, so the strength of the absorption near the edge is uncertain. If p, d or f levels of Te form a band edge, spin–orbit coupling mixes them, which can brighten a weak or forbidden transition, though not one that parity forbids, and can shrink the spread between polarisations. r²SCAN+rVV10 misplaces the f levels of La, so the transitions from or to them are unreliable.", "Spin–orbit coupling, which is left out, narrows the least direct gap by 0.16 eV, and may move the onsets by as much. The absorption at 589 nm could then be much stronger.", "The remaining notes are on the crystal's structure and ground state.", "The ground state's band edges weren't searched for again with spin–orbit coupling, so its gap with that may be too wide."]}, "run_times": {"this_property": ["HSE06 single point with band energies (18 atoms, 24 k-points, bands at 2 k-points): 43 s on 32 vCPUs (AMD EPYC).", "HSE06 single point (18 atoms, 24 k-points): 36 s on 32 vCPUs (AMD EPYC).", "r²SCAN+rVV10 single point with independent-particle optics (18 atoms, 81 k-points, 285 bands, k·p interpolation between the k-points): 99 s on 16 vCPUs (AMD EPYC).", "r²SCAN+rVV10 single point with independent-particle optics (18 atoms, 81 k-points, 1 k-point for the optics, 82 empty bands): 73 s on 16 vCPUs (Intel Xeon).", "Together these used 88 vCPU-minutes."]}}